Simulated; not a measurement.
{"film": "Mo", "face": "Mo(321)", "precursor": "MoO2I2", "co_reactants": ["Al(CH3)3"], "about": "A calculated cycle of thermal atomic layer deposition (ALD), in growth on one face of the film itself, so it says nothing of nucleation on another material. Its values are calculated, and use a measurement only where they say so. The precursor and the process may never have been tried, and volatility wasn't calculated. * marks an adsorbed species, (g) a gas and (s) a solid. Formulas show which atoms are joined, and no multiple bonds.", "caveat": "In rev-vdW-DF2's tests of this slab with Cl, CO and an adatom, a finer k-mesh than the energies' moved an energy of adsorption by up to 0.02 eV (0.9%), a wider cell (where the site was the same) by 0.010 eV (0.5%), and more held layers by 0.007 eV (0.4%), where the percentages are of those energies' mean size.", "series": ["Thermal ALD on Mo(321) with Al(CH3)3, in which the metal's precursor changes", "Thermal ALD on Mo(321) from MoO2I2, in which the co-reactant changes", "Thermal ALD from MoO2I2 and Al(CH3)3, in which the film or its face changes"], "conditions": "MoO2I2 at 10 Pa for 2 s, then Al(CH3)3 at 100 Pa for 10 s, each followed by 5 s in vacuum. Single Al(CH3)3 units are in equilibrium with larger molecules, which are taken to land as such units with no barrier.", "method": {"slab": "The slab was cut from the crystal at rev-vdW-DF2's lattice (a = 3.149 Å), and is 8.2 Å thick, with its lowest 45% of atoms held. It has narrow (110) terraces, between close-packed steps.", "dft": "Plane-wave PAW DFT in our DFT code. Each adsorbed fragment and each step was calculated alone on a slab about 11 to 14 Å wide. Learned potentials proposed poses and paths, and rev-vdW-DF2 gave the structures and the adsorbates' harmonic vibrations. r²SCAN+rVV10, optB88-vdW and RPBE are single points on those. optB88-vdW is close kin to rev-vdW-DF2, so their agreement shows little. RPBE has no dispersion, and can leave a molecule unbound on those structures, which acts as a false barrier to its landing, so its kinetics means little for bulky precursors.", "network": "The steps were listed by rule: the loss of each ligand, the scissions of small fragments, chosen transfers of H and of ligands, and the ways to volatile products. A step outside that list may be faster. A metal complex or silane that any of our cycles doses is taken only in the pose in which it lands, even where a step makes it on the face. Some have a form that is lower by 0.2 to about 2 eV, so such a step can be far too slow. No step here joins C* to C2*, which can matter. The co-reactant by itself runs on all this cycle's steps, which depend on the precursor's ligands, so its own deposit, and whether growth counts as self-limited, can differ greatly between cycles on one face.", "rates": "Harmonic transition-state theory, on the adsorbates' own modes less a saddle's lowest, with those under 50 cm⁻¹ raised to that, and ideal gases with their full entropy. There's no tunnelling, and equivalent paths count once. Diffusion and a molecule's landing in its adsorbed state are assumed to have no barrier. An atom joins or leaves a solid, with no barrier, as a bare adatom. On a flat face a lone one usually lies well above the solid, so the last ligand may leave more easily at a real step or island. A metal atom can also do so with one of the face's O, as at a kink, and in a further run with one halogen. Either can give etching, which may or may not be real. Where DFT's layers of a compound film's own elements, or of Al or Zn, gather into islands, atoms also pass straight between those and the solids, which can speed etching as well as growth, though a step's values are a lone adatom's. Other atoms first have to leave theirs.", "simulation": "Our own mean-field rate equations, with 15 sites a nm² and nothing fitted to measurements, ran from the clean face for up to 100 cycles. Residues can go on building up for thousands, so even a growth that isn't marked as still changing may later fall, or stop. By-products never return, one with a metal, Si or B but no C or H leaves no faster than its vapour pressure in that functional allows (where it isn't also a reactant, and the calculated solids and 100 Pa of O2 can make it up; RPBE's is often many powers of ten above the others', and can give false etching), and the face keeps its structure. In a cycle, residues stay on top and block the face, and a solid that their chemical potentials favour is only noted. The precursor was also run by itself, on the steps that all its cycles on this face share, and once more with its metal's carbides, nitrides, oxides and phosphides free to grow and one atomic layer of the film within reach. Any carbon of its own can also become graphite, with no barrier, in a third such run, and in no other. In those three its own O, and its N except on a nitride, are crowded as its other fragments are. No other solid has a surface of its own, so the model can miss the growth of an oxide that ends a real window. The cycles ended sooner only where they repeated exactly, or were very slow to integrate. Any others are marked as still changing if their deposit varied by over 5% plus 0.005 atoms a nm² in the last 30, unless they swing. A swing's mean can depend on the time steps. Bare foreign adatoms that are under 1e-20 a site name no solid, unless the face also holds islands of them, or bare carbon chains. A gas whose solids weren't calculated is assumed to have another halide's vapour pressure: MoOI4 takes MoOBr4's. In rev-vdW-DF2 at 300 °C, 37 pairs of one metal's like chlorides, bromides and iodides, of which at least one was under 100 Pa, differed by a mean 0.8 powers of ten (6% of the free energy of vaporisation), and Mo's and Rh's fluorides by up to 4.", "crowding": "A fragment's binding weakens as in DFT's layers of it, or of one with the same two or more atoms other than H, and steeply beyond the densest, which a small cell can make too sharp for a large ligand. Any other, and NH3, is raised by the layer's spreading pressure times its van der Waals footprint, and if it's volatile by at most its binding. Any attraction in DFT's layers is left out, unless single atoms gather into islands. A gas with a calculated vapour pressure counts as volatile above 1e-4 Pa, a sharp switch that can itself start or stop the growth. Only this cycle's own layers lend their curves, so another cycle on this face may crowd the same fragment differently. A molecule that may lie on top of the layer takes almost no room, so one that evaporates slowly can pile up past a layer. A metal complex's saddle is raised as its reactants are, and any other by the mean of its two sides. There are no hydrogen bonds between unlike species, so NH3 and H2O are hindered too much. In 5678 of our rev-vdW-DF2 calculations of a fragment or a saddle in a layer of another, made after this rule was chosen, the mean rise was 0.52 eV, and 0.80 eV by this rule, whose mean error was 0.50 eV (77% of the rises' mean size). 40% of those layers were of O, CO, Cl or F, and 75% on pure metals. A full layer can jam, since a step's products need their whole size in it, which can give a false lack of growth. Growth can be very sensitive to those sizes: making one residue 7% smaller cut one cycle's a hundredfold, and giving fragments that differ only in H their own sizes, in place of one, moved some onsets by over 200 K, in several functionals alike. The model also assumes that H crowds only H, that bare metal atoms crowd only each other, that a co-reactant's own O, N, halogen, Si, B, Al or Zn species crowd only each other (but for O beside a halide or oxide precursor), and that all the rest crowd each other. In DFT's layers those groups do crowd each other. The assumption stands in for a real layer's defects and for reactions on top of it, so the groups' amounts can add up to more than a real face holds. One further run has a single group."}, "checks_against_measurements": ["This model missed our pass mark against published processes (70% of each outcome right, and temperatures within 50 K, better than guessing their median and 75% in order). So did an earlier version, whose cases guided its changes. It ran at its own doses, on flat faces, and is fitted to no case, but wasn't built blind to any. Growth counted, self-limited or not, at any temperature that the paper tried, unless one foreign solid stayed favoured. The figures are rev-vdW-DF2's. Its new cases are too few for a pass. Of 6 processes that grew the metal, it grew it in 3, but all of those are just old cases with one more dose. In 6 that grew an oxide or a nitride, it grew no metal, but nothing else either. For 7 precursors, its temperatures of decomposition were a mean 219 K from the published ones (42% of the absolute temperature; +162 K with its sign), or 120 K (23%; +40 K) if their carbon can become graphite, against 85 K for guessing their median. Many of the published ones are only upper bounds, and one is disputed. On the old cases, which are no test of the changes, it grew the metal in 19 of the 24 that did (RPBE in 4, and rev-vdW-DF2 in 2 if every adsorbate crowds every other), and wrongly in 3 of the 11 that didn't. It was off by 78 K (16%; +58 K) in 18 lowest reported temperatures of growth, against 47 K for guessing, and by 267 K (50%; +255 K) in 8 of decomposition, or 126 K (24%; +37 K) with graphite, against 86 K. Temperatures outside 50 to 650 °C count as those ends, and without graphite 9 of the 15 precursors didn't decompose below 650 °C. Most of the processes that grew the metal burn the ligands of Ru, Rh or Ir, and none confirms the model's growth from a chloride, or of a silicide or an aluminide.", "Against the tabulated enthalpies of 26 whole reactions of 12 precursors (halides, carbonyls and RuO₄), for each molecule of precursor, the mean absolute error was 1.57 eV (47% of the mean size) in rev-vdW-DF2, 1.59 (47%) in r²SCAN+rVV10, 1.94 (57%) in optB88-vdW and 1.76 (52%) in RPBE. Every one was too far uphill in every method, so the methods' spread doesn't show this error. VASP repeated three of them in all but RPBE, and was a further 0.05 to 0.36 eV uphill (2% to 13% of the error). In rev-vdW-DF2, 93 differences between them of over 0.3 eV (5.1 on average) were 15% off, and 95% had the right sign. So rev-vdW-DF2 missed our pass mark (0.5 eV and 15%). For 3 that burn two precursors' ligands, the mean absolute error was 5.53 eV (8.9% of the mean size) in rev-vdW-DF2, 4.46 (7.1%) in r²SCAN+rVV10, 5.67 (9.1%) in optB88-vdW and 4.88 (7.8%) in RPBE. So rev-vdW-DF2 missed our pass mark (the same).", "Against 15 barriers of small molecules on Ru, Rh, Ir and NiAl, derived from measurements (three are those of functionals that match molecular beams, one of them RPBE), the mean absolute error was 0.41 eV (46% of the mean size) in rev-vdW-DF2, 0.50 (55%) in r²SCAN+rVV10, 0.35 (39%) in optB88-vdW and 0.16 (18%) in RPBE. On average rev-vdW-DF2 put the 7 from the gas 0.56 eV (77%) too low, the 5 splittings on the surface 0.29 eV (31%) too low and the 3 recombinations 0.28 eV (22%) too high. In rev-vdW-DF2, 29 differences between them of over 0.2 eV (0.87 on average) were 58% off, and 86% had the right sign. So rev-vdW-DF2 missed our pass mark (0.2 eV and 25%, with differences under 50% off and 85% right in sign). RPBE met it. Trends between faces are barely tested. No measured case had a halogen, a precursor or a large ligand, or was on Mo or a silicide.", "Against 9 binding energies of H, O and small molecules on Ru, Rh and Ir, derived from measurements, the mean absolute error was 0.33 eV (29% of the mean size) in rev-vdW-DF2, 0.49 (43%) in r²SCAN+rVV10, 0.33 (29%) in optB88-vdW and 0.29 (25%) in RPBE. In rev-vdW-DF2, all of them were too strong. RPBE's error is mostly that of NH₃ and two alkanes, which it binds too weakly or not at all. In rev-vdW-DF2, 7 differences between them of over 0.2 eV (0.61 on average) were 25% off, and 100% had the right sign. So rev-vdW-DF2 missed our pass mark (0.2 eV and 25%, with differences under 50% off and 85% right in sign). Trends between faces are barely tested. No measured case had a halogen, a precursor or a large ligand, or was on Mo or a compound."], "this_network": {"fragments": 70, "steps": {"with a saddle": 109, "with no saddle on their lowest proposed path": 12, "with an estimated top": 10, "dropped, since a fragment of theirs falls apart by itself": 4}, "layers": 13}, "how_steps_are_given": "Each functional's list is the reaction energy and the barrier (electronic, in eV), and log10 of the rate constant per second at 200, 300 and 400 °C. All are for the bare face, and count from reactants that lie apart, so crowding changes them. A rate is the constant times each reactant's coverage, and a landing's is for one site at its dose's pressure. The bonds and the prefactor are rev-vdW-DF2's, and the prefactor goes with the electronic barrier at 300 °C. The lists of fastest steps rank only scissions, chosen transfers and desorption, and not additions or most other reverse steps, which may be faster.", "cycle": {"simulation": "rev-vdW-DF2's at 250 °C", "outcome": "self-limited growth, with solid C favoured; the precursor by itself deposits more if its residues can form MoO2", "its last cycle's balance for each Mo atom, to two figures, without traces but with side reactions, which an endless supply of gas can make huge": "0.61 Al(CH3)3(g) + MoO2I2(g) → Mo(s) + 0.6 AlI3(g) + 1.9 CO(g) + 2.7 H2(g) + 0.09 I2(g)", "doubt": "For its gases to leave at 250 °C, the model's crowding has to weaken their binding: AlI3's by at least 4.6 eV. On a real face they may stay, or react in another way.", "route": "One closed route along that cycle's net flows, for one unit of Mo. Others run beside it, so its net reaction needn't be the balance.", "net": {"reaction": "2/3 Al(CH3)3(g) + MoO2I2(g) → Mo(s) + 2/3 AlI3(g) + 2 CO(g) + 3 H2(g)", "electronic energy, and free energy at 200, 300 and 400 °C with each gas at 1 bar, in eV": {"rev-vdW-DF2": [2.93, 0.07, -0.4, -0.88], "r²SCAN+rVV10": [3.21, 0.35, -0.13, -0.6], "optB88-vdW": [2.99, 0.13, -0.34, -0.82], "RPBE": [3.07, 0.22, -0.26, -0.74]}, "agreement": "The functionals agree on the sign at 300 °C, where they differ by up to 0.27 eV, or 96% of its mean size.", "by_other_methods": {"about": "Enthalpy at 298 K, partly from measurement. The gases and the solid's free atoms are in each method, in Gaussians, with rev-vdW-DF2's vibrations. The atoms condense by their elements' measured enthalpies of sublimation (CRC Handbook, 2000), and a compound forms from its elements in rev-vdW-DF2. It has no spin–orbit coupling, whose lowering of a heavy atom would put deposition further downhill. No rate or simulation uses it. Against the tabulated enthalpies of 12 reductions of gaseous halides and oxides by H₂, the mean absolute error was 0.46 eV (20% of the mean size) in ωB97M-V, 0.55 (23%) in ωB97M(2) and 0.35 (15%) in CCSD(T). So ωB97M-V missed our pass mark (0.5 eV and 15%). On the 26 reactions by which the slabs' methods were checked, the mean absolute error was 0.72 eV (21% of the mean size) in ωB97M-V, 0.85 (25%) in ωB97M(2) and 0.32 (9.4%) in CCSD(T). On the 3 that burn ligands, the mean absolute error was 1.68 eV (2.7% of the mean size) in ωB97M-V, 1.68 (2.7%) in ωB97M(2) and 0.32 (2.1%) in CCSD(T) (on the 1 that gave a value). No scored case had Rh or Ir.", "enthalpy_at_25_°C_eV": {"CCSD(T)": 0.7, "ωB97M-V": 0.24, "ωB97M(2)": 1.28}}}, "doses": [{"dose": "MoO2I2", "sum": "MoO2I2(g) + 2/3 Al* + 2 C* → Mo(s) + 2/3 AlI3(g) + 2 CO(g)", "steps": [{"step": "MoO2I2(g) → MoO2I2*", "rev-vdW-DF2": [-7.06, 0.0, 3.6, 3.6, 3.5], "r²SCAN+rVV10": [-7.81, 0.0, 3.6, 3.6, 3.5], "optB88-vdW": [-6.9, 0.0, 3.6, 3.6, 3.5], "RPBE": [-4.81, 0.0, 3.6, 3.6, 3.5]}, {"step": "MoO2I2* → MoO2I* + I*, with no saddle by assumption", "note": "Many starts of MoO2I2* fell apart as they relaxed on the learned potential PET-MAD, so the simulation lets it split and rejoin with no saddle, beside any path that has one. DFT didn't test that.", "reaction_energy_eV": {"rev-vdW-DF2": -0.19, "r²SCAN+rVV10": -0.22, "optB88-vdW": -0.2, "RPBE": -0.24}}, {"step": "MoO2I* → MoO2* + I*", "rev-vdW-DF2": [-0.94, 0.13, 10.8, 11.1, 11.2], "r²SCAN+rVV10": [-0.99, 0.1, 11.1, 11.3, 11.4], "optB88-vdW": [-0.94, 0.13, 10.8, 11.1, 11.2], "RPBE": [-1.11, 0.1, 11.2, 11.3, 11.5], "bonds_at_the_saddle": "Mo–I 3.26 Å", "log10_prefactor": 12.2}, {"step": "MoO2* → MoO* + O*", "rev-vdW-DF2": [0.12, 0.96, 3.1, 4.9, 6.2], "r²SCAN+rVV10": [0.07, 0.96, 3.2, 4.9, 6.2], "optB88-vdW": [0.12, 0.91, 3.6, 5.3, 6.5], "RPBE": [0.03, 0.9, 3.7, 5.4, 6.6], "bonds_at_the_saddle": "Mo–O 2.34 Å", "log10_prefactor": 13.3}, {"step": "MoO* → Mo(s) + O*, as at a kink, with no saddle by assumption", "reaction_energy_eV": {"rev-vdW-DF2": -0.34, "r²SCAN+rVV10": -0.37, "optB88-vdW": -0.3, "RPBE": -0.28}}, {"step": "C* + O* → CO*", "times": "2", "rev-vdW-DF2": [1.35, 1.9, -6.9, -3.4, -0.9], "r²SCAN+rVV10": [1.5, 2.06, -8.6, -4.8, -2.1], "optB88-vdW": [1.36, 1.9, -6.9, -3.4, -0.9], "RPBE": [1.21, 1.83, -6.2, -2.8, -0.4], "bonds_at_the_saddle": "C–O 1.81 Å", "log10_prefactor": 13.3}, {"step": "CO* → CO(g)", "times": "2", "rev-vdW-DF2": [2.23, 2.23, -7.3, -3.2, -0.4], "r²SCAN+rVV10": [2.42, 2.42, -9.3, -4.9, -1.8], "optB88-vdW": [2.12, 2.12, -6.1, -2.3, 0.4], "RPBE": [1.59, 1.59, -0.5, 2.4, 4.4], "log10_prefactor": 16.4}, {"step": "Al* + 3 I* → AlI3(g)", "times": "2/3", "note": "No minimum was found for AlI3*, whose pieces stand for it.", "rev-vdW-DF2": [6.58, 6.58, -51.9, -39.9, -31.5], "r²SCAN+rVV10": [7.23, 7.23, -58.8, -45.6, -36.3], "optB88-vdW": [6.37, 6.37, -49.7, -38.0, -29.9], "RPBE": [5.0, 5.0, -35.0, -26.0, -19.6], "log10_prefactor": 18.0}]}, {"dose": "Al(CH3)3", "sum": "2/3 Al(CH3)3(g) → 2/3 Al* + 3 H2(g) + 2 C*", "steps": [{"step": "Al(CH3)3(g) → Al(CH3)3*", "times": "2/3", "rev-vdW-DF2": [-2.46, 0.0, 5.0, 4.9, 4.9], "r²SCAN+rVV10": [-2.84, 0.0, 5.0, 4.9, 4.9], "optB88-vdW": [-2.37, 0.0, 5.0, 4.9, 4.9], "RPBE": [-1.29, 0.0, 5.0, 4.9, 4.9]}, {"step": "Al(CH3)3* → Al(CH3)2* + CH3*", "times": "2/3", "note": "Its lowest proposed path had no saddle. Any further barrier is the height of a pose on that path over the lowest one.", "rev-vdW-DF2": [-0.74, 0.01, 12.8, 12.8, 12.9], "r²SCAN+rVV10": [-0.79, 0.0, 13.0, 13.1, 13.1], "optB88-vdW": [-0.7, 0.04, 12.4, 12.6, 12.6], "RPBE": [-0.83, 0.11, 11.7, 12.0, 12.1], "log10_prefactor": 12.9}, {"step": "Al(CH3)2* → Al(CH3)* + CH3*", "times": "2/3", "rev-vdW-DF2": [-0.67, 0.05, 12.5, 12.6, 12.7], "r²SCAN+rVV10": [-0.79, 0.06, 12.4, 12.5, 12.6], "optB88-vdW": [-0.62, 0.03, 12.7, 12.7, 12.8], "RPBE": [-0.58, 0.0, 13.0, 13.1, 13.1], "bonds_at_the_saddle": "Al–C 2.77 Å", "log10_prefactor": 13.1}, {"step": "Al(CH3)* → Al* + CH3*", "times": "2/3", "rev-vdW-DF2": [-0.48, 0.11, 11.6, 11.8, 11.9], "r²SCAN+rVV10": [-0.5, 0.14, 11.3, 11.5, 11.7], "optB88-vdW": [-0.46, 0.16, 11.1, 11.4, 11.6], "RPBE": [-0.43, 0.2, 10.7, 11.0, 11.2], "bonds_at_the_saddle": "Al–C 2.61 Å", "log10_prefactor": 12.8}, {"step": "CH3* → CH2* + H*", "times": "2", "rev-vdW-DF2": [-0.08, 0.7, 6.5, 7.5, 8.3], "r²SCAN+rVV10": [-0.16, 0.75, 6.0, 7.1, 8.0], "optB88-vdW": [-0.02, 0.82, 5.3, 6.5, 7.5], "RPBE": [0.04, 0.94, 4.0, 5.5, 6.5], "bonds_at_the_saddle": "C–H 1.53 Å", "log10_prefactor": 13.7}, {"step": "CH2* → CH* + H*", "times": "2", "rev-vdW-DF2": [-0.69, 0.33, 10.3, 10.7, 11.1], "r²SCAN+rVV10": [-0.7, 0.4, 9.5, 10.1, 10.5], "optB88-vdW": [-0.67, 0.41, 9.4, 10.0, 10.4], "RPBE": [-0.59, 0.48, 8.7, 9.4, 9.9], "bonds_at_the_saddle": "C–H 1.46 Å", "log10_prefactor": 13.6}, {"step": "CH* → C* + H*", "times": "2", "rev-vdW-DF2": [-0.18, 0.76, 6.0, 7.2, 8.1], "r²SCAN+rVV10": [-0.26, 0.78, 5.8, 7.1, 8.0], "optB88-vdW": [-0.19, 0.8, 5.6, 6.9, 7.9], "RPBE": [-0.2, 0.76, 6.0, 7.2, 8.1], "bonds_at_the_saddle": "C–H 1.55 Å", "log10_prefactor": 13.9}, {"step": "2 H* → H2*", "times": "3", "rev-vdW-DF2": [1.09, 1.13, 1.6, 3.8, 5.3], "r²SCAN+rVV10": [1.22, 1.23, 0.1, 2.6, 4.3], "optB88-vdW": [1.1, 1.15, 1.4, 3.6, 5.1], "RPBE": [1.1, 1.13, 1.5, 3.7, 5.2], "bonds_at_the_saddle": "H–H 1.11 Å", "log10_prefactor": 13.7}, {"step": "H2* → H2(g)", "times": "3", "rev-vdW-DF2": [0.44, 0.44, 10.3, 11.0, 11.5], "r²SCAN+rVV10": [0.57, 0.57, 8.9, 9.9, 10.5], "optB88-vdW": [0.41, 0.41, 10.6, 11.3, 11.8], "RPBE": [0.27, 0.27, 12.1, 12.5, 12.8], "log10_prefactor": 14.9}]}]}, "competing_reactions": {"fastest_steps_of_each_reactant_and_ligand": {"MoO2I2*": [{"step": "MoO2I2* → MoO2I* + I*, with no saddle by assumption", "values": "as above"}, {"step": "MoO2I2* → MoO2I* + I*", "rev-vdW-DF2": [-0.19, 0.19, 10.7, 11.1, 11.3], "r²SCAN+rVV10": [-0.22, 0.18, 10.9, 11.2, 11.4], "optB88-vdW": [-0.2, 0.2, 10.6, 11.0, 11.3], "RPBE": [-0.24, 0.15, 11.2, 11.4, 11.6], "bonds_at_the_saddle": "Mo–I 3.27 Å", "log10_prefactor": 12.8}, {"step": "MoO2I2* → MoOI2* + O*", "note": "In DFT further bonds parted beyond its top.", "rev-vdW-DF2": [-0.68, 0.19, 10.5, 10.8, 11.1], "r²SCAN+rVV10": [-0.75, 0.18, 10.6, 11.0, 11.2], "optB88-vdW": [-0.67, 0.15, 10.9, 11.2, 11.4], "RPBE": [-0.84, 0.09, 11.6, 11.8, 11.9], "bonds_at_the_saddle": "Mo–O 2.37 Å", "log10_prefactor": 12.5}, {"step": "MoO2I2* → MoO2I2(g)", "rev-vdW-DF2": [7.06, 7.06, -56.3, -43.4, -34.3], "r²SCAN+rVV10": [7.81, 7.81, -64.3, -50.0, -39.9], "optB88-vdW": [6.9, 6.9, -54.6, -41.9, -33.0], "RPBE": [4.81, 4.81, -32.3, -23.5, -17.4], "log10_prefactor": 18.7}], "Al(CH3)3*": [{"step": "Al(CH3)3* → Al(CH3)2* + CH3*", "values": "as above"}, {"step": "Al(CH3)3* → Al(CH3)3(g)", "rev-vdW-DF2": [2.46, 2.46, -7.7, -3.2, -0.1], "r²SCAN+rVV10": [2.84, 2.84, -11.7, -6.5, -2.9], "optB88-vdW": [2.37, 2.37, -6.7, -2.4, 0.6], "RPBE": [1.29, 1.29, 4.8, 7.1, 8.7], "log10_prefactor": 18.4}], "CH3*": [{"step": "CH3* → CH2* + H*", "values": "as above"}, {"step": "CH3* + O* → CH2* + OH*", "rev-vdW-DF2": [0.7, 1.42, -1.2, 1.2, 3.0], "r²SCAN+rVV10": [0.69, 1.5, -2.1, 0.5, 2.3], "optB88-vdW": [0.76, 1.46, -1.7, 0.9, 2.6], "RPBE": [0.71, 1.33, -0.3, 2.0, 3.6], "bonds_at_the_saddle": "C–H 1.62 Å, H–O 1.19 Å", "log10_prefactor": 13.7}, {"step": "CH3* → CH3(g)", "rev-vdW-DF2": [2.82, 2.82, -12.9, -7.9, -4.4], "r²SCAN+rVV10": [2.82, 2.82, -13.0, -8.0, -4.4], "optB88-vdW": [2.76, 2.76, -12.3, -7.4, -3.9], "RPBE": [2.34, 2.34, -7.9, -3.7, -0.8], "log10_prefactor": 16.9}]}, "the_precursor_alone": {"about": "One dose and purge of the precursor on the clean face at 400 °C, in rev-vdW-DF2's simulation.", "gases_given_off_less_taken_up_per_nm2": {"MoO2I2(g)": -10, "MoOI3(g)": 5.5, "I2(g)": 2.0, "MoI4(g)": 0.052, "I(g)": 0.015}, "left_on_each_nm2": {"O*": 15}, "doubt": "For its gases to leave at 400 °C, the model's crowding has to weaken their binding: MoOI3's by at least 4.7 eV and I2's by at least 3.1 eV. On a real face they may stay, or react in another way.", "one_of_its_routes": "MoO2I2(g) → 1/3 Mo(s) + 2/3 MoOI3(g) + 4/3 O*", "steps": [{"step": "MoO2I2(g) → MoO2I2*", "values": "as above"}, {"step": "MoO2I2* → MoOI2* + O*", "times": "2/3", "values": "as above"}, {"step": "MoO2I2* → MoO2I* + I*, with no saddle by assumption", "times": "1/3", "values": "as above"}, {"step": "MoO2I* → MoO2* + I*", "times": "1/3", "values": "as above"}, {"step": "MoOI2* + I* → MoOI3*", "times": "2/3", "rev-vdW-DF2": [0.93, 0.96, 1.7, 3.5, 4.8], "r²SCAN+rVV10": [1.02, 1.04, 0.8, 2.8, 4.1], "optB88-vdW": [0.85, 0.9, 2.4, 4.0, 5.2], "RPBE": [1.04, 1.08, 0.5, 2.5, 3.9], "bonds_at_the_saddle": "Mo–I 3.24 Å", "log10_prefactor": 12.0}, {"step": "MoOI3* → MoOI3(g)", "times": "2/3", "rev-vdW-DF2": [7.51, 7.51, -59.8, -46.0, -36.4], "r²SCAN+rVV10": [8.11, 8.11, -66.3, -51.4, -40.9], "optB88-vdW": [7.34, 7.34, -58.0, -44.6, -35.1], "RPBE": [5.24, 5.24, -35.6, -26.1, -19.4], "log10_prefactor": 20.0}, {"step": "MoO2* → MoO* + O*", "times": "1/3", "values": "as above"}, {"step": "MoO* → Mo(s) + O*, as at a kink, with no saddle by assumption", "times": "1/3", "values": "as above"}]}, "by_thermodynamics": {"about": "Each reactant's most favourable overall reaction by itself or with the film, whatever its rate, among the calculated solids and this network's gases, by rev-vdW-DF2's free energy at 300 °C.", "MoO2I2": {"reaction": "Mo(s) + MoO2I2(g) → MoI2(s) + MoO2(s)", "electronic energy, and free energy at 200, 300 and 400 °C with each gas at 1 bar, in eV": {"rev-vdW-DF2": [-2.69, -1.48, -1.24, -1.01], "r²SCAN+rVV10": [-3.13, -1.92, -1.68, -1.45], "optB88-vdW": [-2.95, -1.74, -1.5, -1.27], "RPBE": [-0.73, 0.47, 0.71, 0.95]}, "agreement": "The functionals disagree on the sign at 300 °C, where they differ by up to 2.39 eV, or 186% of its mean size."}, "Al(CH3)3": {"reaction": "9 Mo(s) + Al(CH3)3(g) → Mo3Al(s) + 3 Mo2C(s) + 9/2 H2(g)", "electronic energy, and free energy at 200, 300 and 400 °C with each gas at 1 bar, in eV": {"rev-vdW-DF2": [-1.52, -3.78, -4.08, -4.39], "r²SCAN+rVV10": [-1.05, -3.31, -3.6, -3.91], "optB88-vdW": [-1.21, -3.47, -3.77, -4.08], "RPBE": [-0.38, -2.64, -2.94, -3.25]}, "agreement": "The functionals agree on the sign at 300 °C, where they differ by up to 1.14 eV, or 32% of its mean size."}}, "decomposition_in_the_gas": {"method": "Single points in Gaussian bases in our DFT code, on PBE0-D3(BJ) structures, for the single steps that a search with the learned potential OrbMol-v2 found likeliest. Saddles have transition-state theory's rates, and bonds that break without one a ceiling, from rejoining at every collision. The rates are for 10 Pa of the vapour in 100 Pa of N2, and are forward ones alone, so less is lost where the products rejoin. Surfaces, chains and routes of several steps aren't counted, and can be far faster. Against 5 measured rates of silanes' and aluminium alkyls' eliminations at high pressure, the rates were off by a mean factor of 18.1 in ωB97M-V, 19.8 in PBE0-D3(BJ) and 86.0 in r²SCAN-D4. As free-energy barriers, in ωB97M-V, 8 differences between them of over 0.2 eV (0.68 on average) were 29% off, and 100% had the right sign. So ωB97M-V missed our pass mark (tenfold, with differences under 50% off and 85% right in sign). No transition metal's rate was checked, nor the slowing at low pressure. These rates aren't in the simulation.", "MoO2I2": {"fastest_at_400_°C": "MoO2I2 → MoO2I + I", "log10 of a ceiling on the calculated channels' forward rate per second at 200, 300 and 400 °C": {"ωB97M-V": [-12.8, -8.4, -5.3], "PBE0-D3(BJ)": [-15.4, -10.5, -7.0], "r²SCAN-D4": [-16.6, -11.4, -7.8], "ωB97M(2)": [-16.1, -11.0, -7.5], "CCSD(T)": [-15.3, -10.3, -6.9]}}, "Al(CH3)3": {"fastest_at_400_°C": "Al(CH3)3 → Al(CH3)2 + CH3", "log10 of a ceiling on the calculated channels' forward rate per second at 200, 300 and 400 °C": {"ωB97M-V": [-21.6, -14.8, -9.9], "PBE0-D3(BJ)": [-18.9, -12.6, -8.1], "r²SCAN-D4": [-17.6, -11.4, -7.1], "ωB97M(2)": [-21.1, -14.3, -9.6], "CCSD(T)": [-20.3, -13.7, -9.0]}}}}, "simulated_growth": {"about": "Simulated every 25 °C. Growth is the metal's atoms a nm² in the last cycle, and counts from 0.15. It's unlimited, as in chemical vapour deposition, if it's over 30 or if a dose of the precursor by itself still deposits over a quarter as much after 200 to 1,900 s of it, on the shared steps, which lack any traps or routes that this cycle's add. That deposit may then still be changing, by tenfold or more. What one reactant deposits otherwise is named at about that share, and etching is a net loss of the metal. Such rates assume an endless supply of gas. Self-limited growth needn't be saturated, since the cycle may clear the residues that stop a reactant by itself. A window is where growth is self-limited, the metal's share of the deposit is within 9 at.% of the film's, the precursor doesn't go on depositing with its residues, and no foreign solid is named. One is named only if it's favoured at the end of every dose (in unlimited growth, of the precursor's), among the elements and the incomplete set of compounds, nearly all binary, that were calculated. The face also has to hold over one atom a nm² of each of its foreign elements, even if only in whole ligands, so a solid may be favoured within a window too. Of several, the one that gains most for each of its atoms is named, though another may be more stable. All four functionals put every checked deposition from a halide, a carbonyl or RuO4 too far uphill, by about half of its enthalpy's mean size, so a lack of growth, or etching, may be false even where they agree.", "doubt": "In the model all sites are alike, and each fragment and top has the best place that was found, so on this face every site can act as the step's edge, and the terraces have no paths of their own. MoO3 leaves as fast as its vapour pressure in the model allows at 650 °C in rev-vdW-DF2. That rate is an upper bound, and the pressure can be several powers of ten off, so any etching, onset or end of growth there is unsure. In rev-vdW-DF2 MoO2I2's dose is over 10,000 times its vapour pressure at 50 to 75 °C, so it would probably just condense there. The model doesn't let it, so any growth there may be false. In rev-vdW-DF2 at 50 to 150 °C the cycles leave over 1.5 units of adsorbed oxide on each nm². It's crowded by its footprint, a rough rule on which the growth can depend strongly. Near or below the simulated amounts of C* and O*, DFT's layers rebuild the face or react, so their saturation is unsure, and a real face may go on reacting.", "rev-vdW-DF2": {"outcomes": {"50 to 225 °C": "no growth of Mo, with solid C favoured", "250 °C": "self-limited growth, with solid C favoured; the precursor by itself deposits more if its residues can form MoO2", "275 to 325 °C": "no growth of Mo, with solid Al2O3 favoured; the precursor by itself deposits more if its residues can form MoO2", "350 to 475 °C": "no growth of Mo, with solid Al2O3 favoured", "500 to 650 °C": "no growth of Mo, with solid Al2O3 favoured; the co-reactant by itself, from the clean face, goes on depositing its own metal"}, "°C": [100, 150, 200, 250, 300, 350, 400], "Mo in a cycle": [0, 0, 0, 0.45, 0, 0, 0], "Mo from the precursor alone": [0, 0, 0.023, 0.027, 0, 0, 0], "the same if its residues can form solids": [0, 0, 0.024, 0.36, 1.1, 0.02, 0], "still_changing_in_the_last_cycle": "225 to 250 °C", "earlier_cycles_that_did_grow_where_the_last_doesn't,_if_ten_or_more": {"275 °C": 41}, "at_225_°C_where_the_cycles_give_no_growth": {"left_on_each_nm2": {"C2*": 7.0, "AlO*": 5.5, "Al*": 5.4, "C*": 1.0}, "most_limiting_step": "CCO* → CO* + C*, in the dose and purge of Al(CH3)3. Its barrier on the bare face is 0.85 eV. Made ten times faster both ways, it raises the growth a few cycles later from 0.015 to 0.026, the most of 3 tried that pile up no residue. Over the last 20 of 200 more cycles the mean growth is 0.19 with that haste, and 0.076 without."}}, "r²SCAN+rVV10": {"outcomes": {"50 to 250 °C": "no growth of Mo, with solid C favoured", "275 to 450 °C": "no growth of Mo, with solid Al2O3 favoured", "475 to 650 °C": "no growth of Mo, with solid Al2O3 favoured; the co-reactant by itself, from the clean face, goes on depositing its own metal"}, "°C": [100, 150, 200, 250, 300, 350, 400], "Mo in a cycle": [0, 0, 0.016, 0.048, 0, 0, 0], "Mo from the precursor alone": [0, 0, 0, 0.029, 0, 0, 0], "still_changing_in_the_last_cycle": "225 to 275 °C", "earlier_cycles_that_did_grow_where_the_last_doesn't,_if_ten_or_more": {"250 °C": 11, "275 °C": 49, "300 °C": 35, "325 °C": 18}, "at_400_°C_where_the_cycles_give_no_growth": {"left_on_each_nm2": {"O*": 17, "Al*": 7.4, "AlO*": 5.5}, "most_limiting_step": "The face is still slowly filling with O, of which the doses remove less than they bring."}}, "optB88-vdW": {"outcomes": {"50 to 200 °C": "no growth of Mo, with solid C favoured", "225 °C": "self-limited growth, with solid C favoured", "250 °C": "self-limited growth, with solid Al2O3 favoured; the precursor by itself deposits more if its residues can form MoO2", "275 to 350 °C": "no growth of Mo, with solid Al2O3 favoured; the precursor by itself deposits more if its residues can form MoO2", "375 to 450 °C": "no growth of Mo, with solid Al2O3 favoured", "475 to 650 °C": "no growth of Mo, with solid Al2O3 favoured; the co-reactant by itself, from the clean face, goes on depositing its own metal"}, "°C": [100, 150, 200, 250, 300, 350, 400], "Mo in a cycle": [0, 0.0052, 0.045, 0.48, 0, 0, 0], "Mo from the precursor alone": [0, 0, 0.028, 0.027, 0, 0, 0], "the same if its residues can form solids": [0, 0.035, 0.023, 0.29, 1.1, 0.74, 0.0093], "still_changing_in_the_last_cycle": "225 to 250 °C", "earlier_cycles_that_did_grow_where_the_last_doesn't,_if_ten_or_more": {"275 °C": 27}, "at_200_°C_where_the_cycles_give_no_growth": {"left_on_each_nm2": {"AlO*": 5.5, "O*": 4.0, "C*": 3.6, "C2*": 2.6}, "most_limiting_step": "None was confirmed. Making CCO* → CO* + C* ten times faster both ways raises the growth a few cycles later from 0.046 to 0.086, the most of 3 tried that pile up no residue, but that gain fades. Over the last 20 of 200 more cycles the mean growth is 0.074 with that haste, and 0.054 without. No other step was followed so long."}}, "RPBE": {"outcomes": {"50 to 200 °C": "no growth of Mo, with solid C favoured", "225 to 350 °C": "no growth of Mo, with solid Al2O3 favoured", "375 to 500 °C": "no growth of Mo, with solid Al2O3 favoured; the co-reactant by itself, from the clean face, goes on depositing its own metal", "525 to 550 °C": "etching, with solid Al2O3 favoured; the co-reactant by itself, from the clean face, goes on depositing its own metal", "575 to 650 °C": "the equations couldn't be integrated"}, "°C": [100, 150, 200, 250, 300, 350, 400], "Mo in a cycle": [0, 0, 0.0058, 0, 0, 0, 0], "Mo from the precursor alone": [0, 0, 0, 0, 0, 0, -0.0052], "atoms from Al(CH3)3 alone, in one dose after a long exposure of the clean face": [0, 0, 0, 0, 0.025, 0.092, 0.3], "at_400_°C_where_the_cycles_give_no_growth": {"left_on_each_nm2": {"AlO*": 5.5, "Al*": 5.3, "MoO3*": 3.4, "O*": 2.8}}}, "rev-vdW-DF2, if every adsorbate crowds every other": {"50 to 225 °C": "no growth of Mo, with solid MoO2 favoured", "250 to 325 °C": "no growth of Mo, with solid MoO2 favoured; the precursor by itself deposits more if its residues can form MoO2", "350 to 650 °C": "no growth of Mo, with solid MoO2 favoured"}, "rev-vdW-DF2, if a metal atom can join or leave the film with one halogen, as at a kink": {"50 to 225 °C": "no growth of Mo, with solid C favoured", "250 °C": "self-limited growth, with solid C favoured; the precursor by itself deposits more if its residues can form MoO2", "275 to 325 °C": "no growth of Mo, with solid Al2O3 favoured; the precursor by itself deposits more if its residues can form MoO2", "350 to 475 °C": "no growth of Mo, with solid Al2O3 favoured", "500 to 650 °C": "no growth of Mo, with solid Al2O3 favoured; the co-reactant by itself, from the clean face, goes on depositing its own metal"}}, "one_simulated_cycle": {"about": "Cycle 100 of rev-vdW-DF2's simulation at 250 °C, on each nm². Only the largest amounts are given.", "doses": [{"dose": "MoO2I2", "gases_given_off_less_taken_up": {"CO(g)": 0.52, "MoO2I2(g)": -0.45, "AlI3(g)": 0.27, "I2(g)": 0.041, "H2(g)": 0.037}, "left_after_its_purge": {"AlO*": 5.5, "Al*": 5.2, "C*": 4.2, "O*": 3.3, "C2*": 2.4, "H*": 0.15}}, {"dose": "Al(CH3)3", "gases_given_off_less_taken_up": {"H2(g)": 1.2, "CO(g)": 0.34, "Al(CH3)3(g)": -0.28, "CH3(g)": 0.01, "Al(CH3)2I(g)": 0.0068}, "left_after_its_purge": {"AlO*": 5.5, "Al*": 5.4, "C*": 4.6, "O*": 3.0, "C2*": 2.4, "H*": 0.22}}], "atoms_still_piling_up_in_each_cycle": {"O": 0.044}}, "simulated_window_up_to_400_°C": {"rev-vdW-DF2": "none", "r²SCAN+rVV10": "none", "optB88-vdW": "none", "RPBE": "none", "agreement": "No functional has one.", "rev-vdW-DF2, if every adsorbate crowds every other": "none", "rev-vdW-DF2, if a metal atom can join or leave the film with one halogen, as at a kink": "none", "self-limited growth, without the window's other conditions": {"rev-vdW-DF2": "250 °C", "r²SCAN+rVV10": "none", "optB88-vdW": "225 to 250 °C", "RPBE": "none"}}}